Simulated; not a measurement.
{"formula": "Ga2Se3", "space_group": "I4_1md", "property": "spin–orbit splittings at the band edges", "method": {"name": "r²SCAN with spin–orbit coupling", "program": "dft", "known_error": "In our tests on 11 semiconductors with no atom heavier than tellurium, r²SCAN's split-off energies were typically 5% under the measured ones (in Carrier and Wei, arXiv:cond-mat/0403409), while its gaps are usually too narrow, and its spin splittings have had only one test against measurement (Sakano et al., arXiv:1205.3005)."}, "notes": ["The bands, and so the gap, were made self-consistent with spin–orbit coupling, with no atom moved.", "Coordinates of k are in the reciprocal axes of the conventional cell.", "The remaining notes are on the crystal's structure and ground state.", "The gap in r²SCAN+rVV10 is typically 20 to 30% too narrow, by our tests."], "caution": "The crystal's structure or ground state is in some doubt; see the notes after the results.", "structure": {"cell": {"a": 7.072, "c": 10.954}, "sites": [["Ga", "8b", 0, 0.2329, 0], ["Se", "4a", 0, 0, 0.6213], ["Se", "8b", 0, 0.2454, 0.2199]], "relaxed_in": "r²SCAN+rVV10", "starting_structure": "a calculated one from the Open Quantum Materials Database"}, "values": {"r²SCAN_gap_without_the_coupling_eV": 2.32, "r²SCAN_gap_with_the_coupling_eV": 2.22, "valence_top_at": "Γ", "conduction_bottom_at": "zone-boundary point k = (0.5, 0, 0.5)", "valence_spin_splitting_meV": 0, "valence_spin_splitting_coefficient_α_eV_Å": "under 0.05", "conduction_spin_splitting_meV": 0, "conduction_spin_splitting_coefficient_α_eV_Å": 0.06}, "measured": ["Measured on Ga2Se3 (phase not stated): band gap 2.0 eV.", "Measured on Ga2Se3 (phase not stated): band gap 1.9 eV.", "Measured on Ga2Se3 (phase not stated): band gap 1.98 eV."], "ground_state": {"method": "r²SCAN+rVV10", "program": "dft", "energy_above_hull_meV_per_atom": 27, "magnetic_order": "none"}, "notes_on_the_results": {"notes": ["Without the coupling, neither edge is a threefold level that lies clear of the other bands, so no split-off energy is given.", "Spins at the valence edge: the band's two branches lie within 1 meV of each other. Near Γ they have no splitting that is linear in k, or one with a coefficient under 0.05 eV Å.", "Spins at the conduction edge: the band's two branches lie within 1 meV of each other. Near the zone-boundary point k = (0.5, 0, 0.5) they part by 2αk, with a linear coefficient α of 0.06 eV Å across [1 0 −2] and next to nothing along it. The spins circle round the point at right angles to k, in Rashba's pattern. Their component along any one axis makes up at most 77% of their squared length, with each direction of k weighted by its splitting squared. The points that are equivalent to it, or nearly, have other axes, and over them all the share is 38%.", "The remaining notes are on the crystal's structure and ground state.", "The crystal lies 27 meV per atom above another structure of this formula, a measured one (COD 2020137) in space group Cc."]}, "run_times": {"this_property": ["r²SCAN single point, 2 runs (10 atoms): 7 s (75 k-points) and 10 s (144 k-points) on 4 vCPUs (AMD EPYC).", "r²SCAN single point with band energies, 2 runs (10 atoms, 75 k-points): 19 s (bands at 42 k-points) and 31 s (bands at 18 k-points) on 4 vCPUs.", "r²SCAN+SOC single point with band energies (10 atoms, 75 k-points, with a search for the band edges): 98 s on 16 vCPUs (AMD EPYC).", "Together these used 31 vCPU-minutes."]}}